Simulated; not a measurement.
{"formula": "Fe3Rh4Ir2", "space_group": "C2/m", "property": "electric field gradients and quadrupole couplings", "method": {"name": "r²SCAN", "program": "dft", "known_error": "These runs use the DFT code's usual PAW data, as the ground state did."}, "notes": ["The gradients are for atoms at rest. Vzz is the tensor's principal value of largest size. A coupling is the size of eQVzz/h, for the isotope's tabulated quadrupole moment Q (Stone, IAEA, INDC(NDS)-0833, 2021). A site's number counts its element's sites in the structure's order.", "Spin–orbit coupling is left out, which can move the gradients at and beside Ir. In our tests it moved some heavy elements' by next to nothing, and Bi's in Bi₂Se₃ by over half.", "The gradients are those of the magnetic state, whose order, uneven filling of the orbitals or slight distortion can give a site a gradient or an asymmetry that the structure's symmetry forbids. Where it makes a site's atoms differ, the largest is given. An NQR line leaves out the hyperfine field of that order, which would split it.", "The remaining notes are on the crystal's structure and ground state.", "r²SCAN puts the magnetic metals Cr, Fe and Co too low in energy beside many of their compounds, so one that has been made can seem unstable, most of all where that element is among its competing phases.", "r²SCAN can give a metal moments that are too large, or that the real one lacks, and can choose the wrong order."], "caution": "Some of these results are doubtful; see the notes after them.", "structure": {"cell": {"a": 13.671, "b": 2.705, "c": 7.831, "beta": 123.39}, "sites": [["Fe", "2a", 0, 0, 0], ["Fe", "4i", 0.1131, 0, 0.6694], ["Rh", "4i", 0.2235, 0, 0.3338], ["Rh", "4i", 0.446, 0, 0.6602], ["Ir", "4i", 0.3358, 0, 0.0039]], "relaxed_in": "r²SCAN", "starting_structure": "a calculated one from the Alexandria database"}, "values": {"sites": {"Fe1": {"Vzz_1e21_V_per_m2": -2.65, "asymmetry": 1.0}, "Fe2": {"Vzz_1e21_V_per_m2": 0.69, "asymmetry": 0.61}, "Rh1": {"Vzz_1e21_V_per_m2": -1.36, "asymmetry": 0.08}, "Rh2": {"Vzz_1e21_V_per_m2": 2.11, "asymmetry": 0.48}, "Ir": {"Vzz_1e21_V_per_m2": 2.4, "asymmetry": 0.38, "Vzz_axis": "at 41° to its shortest bond (to Fe)", "isotope": "191Ir", "quadrupole_coupling_size_MHz": 47.3, "highest_NQR_line_MHz": 24.2}}}, "ground_state": {"method": "r²SCAN", "program": "dft", "energy_above_hull_meV_per_atom": 84, "magnetic_order": "antiferromagnetic"}, "notes_on_the_results": {"notes": ["By Löwdin's projections in the DFT code, Ir's d orbitals hold 7.98 electrons, and dxy + dx²−y² − (dxz + dyz)/2 − dz² is −0.05, with z along the axis of Vzz. These counts move charge from anions to cations, so they compare only between sites with like neighbours, and to about 0.03 electron. A positive imbalance makes Vzz more positive, but uneven p orbitals, which aren't counted, often outweigh it.", "The gradient at Ir is less sure than the known error says.", "At Fe1, Fe2, Rh1 and Rh2, a coarser mesh of k-points may change the gradient by up to a quarter, or by 0.04 × 10²¹ V/m² where it is small.", "Where the asymmetry is near 1, Vzz's sign and axis say little."]}, "run_times": {"this_property": ["r²SCAN single point with electric field gradients (18 atoms, 768 k-points, spin-polarised): 2.2 min on 16 vCPUs (Intel Xeon).", "r²SCAN single point with electric field gradients on a coarser k-mesh as a check (18 atoms, 400 k-points, spin-polarised): 66 s on 16 vCPUs (Intel Xeon).", "r²SCAN single point (18 atoms, 432 k-points, spin-polarised): 61 s on 16 vCPUs (AMD EPYC).", "Together these used 69 vCPU-minutes."]}}